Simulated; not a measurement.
{"formula": "Ca2Al(SO4)2ClF2·4H2O", "space_group": "I4/m", "property": "relaxed structure and formation energy", "method": {"name": "r²SCAN", "program": "dft", "known_error": "On oxides and halides in our tests, it missed measured formation enthalpies by 0.07 eV per atom and volumes by 1% on average. Its competing phases and elements may have used any of our builds. Put on one zero, their energies agreed within 0.13 meV per atom in nine of ten, but about one magnetic run in fifty ended in another state."}, "notes": ["The hull is built from a list of measured and predicted phases of these elements, in the same method. Most of those were relaxed by a learned potential and then loosely by DFT, which in a few left the potential's cell as it was.", "The formation energy leaves out zero-point energy, which matters with so much hydrogen.", "A label such as O1 counts that element's sites, in the structure's order.", "Our list of phases has no other structure of this formula, so none was compared.", "The gap in r²SCAN is typically 20 to 30% too narrow, by our tests."], "structure": {"cell": {"a": 6.842, "c": 13.266}, "sites": [["Ca", "4e", 0, 0, 0.2997], ["Al", "2a", 0, 0, 0], ["H", "16i", 0.1062, 0.3371, 0.0601], ["S", "4d", 0, 0.5, 0.25], ["Cl", "2b", 0, 0, 0.5], ["O", "8h", 0.0502, 0.2759, 0], ["O", "16i", 0.067, 0.6631, 0.3148], ["F", "4e", 0, 0, 0.1323]], "relaxed_in": "r²SCAN", "before_relaxation": {"source": "a measured one from the Crystallography Open Database", "space_group": "I4/m", "cell": {"a": 6.87, "c": 13.342}, "sites": [["Ca", "4e", 0, 0, 0.2985], ["Al", "2a", 0, 0, 0], ["H", "16i", 0.078, 0.327, 0.051], ["S", "4d", 0, 0.5, 0.25], ["Cl", "2b", 0, 0, 0.5], ["O", "8h", 0.0594, 0.2727, 0], ["O", "16i", 0.0635, 0.6628, 0.3141], ["F", "4e", 0, 0, 0.1312]]}}, "values": {"formation_energy_eV_per_atom": -1.955, "energy_above_hull_meV_per_atom": 2, "cohesive_energy_eV_per_atom": 4.44, "band_gap_eV": 6.32, "gap_is_direct": false, "least_direct_gap_eV": 6.34, "density_g_per_cm3": 2.38, "volume_Å3_per_atom": 11.09, "magnetic_order": "none", "dimensions_of_bonding": 3, "is_polar": false, "nearest_neighbours_Å": {"H–O": 0.98, "S–O": 1.48, "Al–F": 1.75, "Ca–F": 2.22, "Ca–Cl": 2.66}, "neighbours": {"Ca": "1 F at 2.22 Å, 4 O at 2.36 Å and 1 Cl at 2.66 Å [CaFO₄Cl octahedron, angles 85 to 95°]", "Al": "2 F at 1.75 Å and 4 O at 1.92 Å [AlF₂O₄ octahedron]", "H": "1 O at 0.98 Å, facing 1 O at 1.83 Å (O–H···O 168°)", "S": "4 O at 1.48 Å", "Cl": "2 Ca at 2.66 Å (180° apart)", "O1": "2 H at 0.98 Å (109° apart) and 1 Al at 1.92 Å", "O2": "1 S at 1.48 Å and 1 Ca at 2.36 Å", "F": "1 Al at 1.75 Å and 1 Ca at 2.22 Å"}, "shortest_distances_of_other_pairs_Å": {"Ca–Al": 3.98}, "lowest_mixture_of_other_formulas": [{"formula": "CaSO4", "space_group": "Cmcm", "share_of_atoms": 0.429, "formation_energy_eV_per_atom": -2.392, "structure_is_from": "the Materials Project"}, {"formula": "AlF3·3H2O", "space_group": "Pc", "share_of_atoms": 0.309, "formation_energy_eV_per_atom": -1.924, "structure_is_from": "our own calculations"}, {"formula": "AlCl3·6H2O", "space_group": "R-3c", "share_of_atoms": 0.262, "formation_energy_eV_per_atom": -1.282, "structure_is_from": "the Materials Project"}], "energy_above_that_mixture_meV_per_atom": 2}, "measured": ["Measured at an unlisted temperature: a = 6.870 Å and c = 13.342 Å (Starova et al., Mineralogical Magazine, 1995; COD 9009497). The relaxed volume is 1.4% smaller. In the measured cell, the relaxed fractional coordinates put every atom but H within 0.07 Å of its measured place, and every H within 0.24 Å. A measured place of H is often rough, above all where it was found with X-rays, which hardly see H and put it too near the atom that it is bonded to.", "Measured: volume 11.24 Å³/atom (diffraction)."], "notes_on_the_results": {"notes": ["DFT reaches this structure both by itself and after a learned potential has taken the relaxation's first steps. No distortion of lower symmetry was looked for, except any that an order of spins or orbitals brings, so the crystal may be unstable against one.", "Through its 1 Cl, 4 O and 1 F, Ca shares corners with 1 Ca (Ca–Cl–Ca 180°), 1 Al and 4 S. Through its 4 O and 2 F, Al shares corners with 2 Ca. Through its 4 O, S shares corners with 4 Ca.", "The formation energy is relative to fcc Ca, fcc Al, H₂ molecules, orthorhombic S₈, Cl₂ molecules, O₂ molecules and F₂ molecules.", "The relaxed crystal is itself among the listed phases, one from the Materials Project, and the Materials Project or the COD lists a sample in its space group.", "No moments survive from a start with parallel spins.", "The band gap is indirect, from the zone-boundary point k = (0, 0, 1) to Γ. The least direct gap lies at Γ. Here k is in the reciprocal axes of the conventional cell."]}, "run_times": {"relaxation_and_ground_state": ["The learned potential PET-MAD, first guess at the structure, which DFT may not use (28 atoms): 18 s on 4 vCPUs (AMD EPYC).", "r²SCAN single point, 2 runs (28 atoms, 32 k-points, spin-polarised): 21 s each on 4 vCPUs (AMD EPYC).", "r²SCAN single point (28 atoms, 128 k-points): 9 s on 16 vCPUs (AMD EPYC).", "r²SCAN relaxation (28 atoms, 32 k-points, 7 steps): 8 s on 16 vCPUs (AMD EPYC).", "r²SCAN relaxation (28 atoms, 16 k-points, 8 steps): 26 s on 4 vCPUs (AMD EPYC).", "r²SCAN single point with band energies (28 atoms, 32 k-points, bands at 49 k-points): 12 s on 16 vCPUs (AMD EPYC).", "r²SCAN single point with band energies (28 atoms, 32 k-points, bands at 6 k-points): 10 s on 4 vCPUs (AMD EPYC).", "Together these used 14 vCPU-minutes."]}}